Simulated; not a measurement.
{"formula": "Sr4Se3S", "space_group": "P2/c", "property": "band gap", "method": {"name": "HSE06, without phonons or spin–orbit coupling, but for the values that name the coupling", "program": "dft", "known_error": "In our tests on 150 semiconductors to which it gave 1 to 4 eV, HSE06 missed the measured gap by 0.3 eV on average, and was up to about 1 eV too narrow in ionic ones."}, "notes": ["The change that spin–orbit coupling makes to the gap is from HSE06 made self-consistent with it.", "In our tests on 16 gaps under 4 eV, HSE06 with the coupling was 0.2 eV narrower than measured on average, and it can be 1 eV narrower in an ionic crystal."], "structure": {"cell": {"a": 7.578, "b": 8.75, "c": 7.574, "beta": 109.48}, "sites": [["Sr", "4g", 0.2516, 0.1286, 0.0039], ["Sr", "4g", 0.2567, 0.3786, 0.4987], ["Se", "2e", 0, 0.1258, 0.25], ["Se", "2e", 0, 0.6242, 0.25], ["Se", "2f", 0.5, 0.8742, 0.25], ["S", "2f", 0.5, 0.3761, 0.25]], "relaxed_in": "r²SCAN+rVV10", "starting_structure": "a calculated one from the Alexandria database"}, "values": {"band_gap_eV": 3.12, "gap_type": "direct", "valence_top_at": "Γ", "conduction_bottom_at": "Γ", "least_direct_gap_eV": 3.12, "band_gap_with_spin_orbit_eV": 3.0, "least_direct_gap_with_spin_orbit_eV": 3.0}, "ground_state": {"method": "r²SCAN+rVV10", "program": "dft", "energy_above_hull_meV_per_atom": 5, "band_gap_eV": 2.62, "magnetic_order": "none"}, "run_times": {"this_property": ["HSE06 single point with band energies, 3 runs (16 atoms): from 18 s (8 k-points, bands at 2 k-points) to 27 s (3×3×3 k-mesh, bands at 3 k-points) on 16 vCPUs (AMD EPYC), summing to 70 s.", "r²SCAN+SOC single point with band energies (16 atoms, 16 k-points, with a search for the band edges over many further k-points): 18 s on 16 vCPUs (AMD EPYC).", "HSE06+SOC single point (16 atoms, 8 k-points): 2.1 min on 16 vCPUs (AMD EPYC).", "r²SCAN single point, 2 runs (16 atoms): 15 s (3×3×3 k-mesh) and 24 s (72 k-points) on 4 vCPUs (AMD EPYC).", "r²SCAN single point with band energies, 2 runs (16 atoms, 3×3×3 k-mesh): 9 s (bands at 20 k-points) and 22 s (bands at 70 k-points) on 16 vCPUs (AMD EPYC).", "Together these used 68 vCPU-minutes."]}}